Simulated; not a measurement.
{"formula": "Mn2Rh5AlB2", "space_group": "P4/mbm", "property": "orbital make-up of the electronic states", "method": {"name": "r²SCAN, with Löwdin's projections of the states", "program": "our DFT code", "known_error": "In our tests on 61 crystals, our DFT code and VASP agreed within 0.05 eV on a centre and 1 point on a share nine times in ten, but another choice of orbitals often changes a share by 10 to 60% of itself, and typically moves a centre by 0.1 eV, or by 0.3 for an early metal's d and 0.7 for a metal's p."}, "notes": ["Our DFT code projects the states on free atoms' orbitals, made orthogonal by Löwdin's method, and our own script averages over energy, so counts and shares are approximate.", "A shell's centre is the mean energy of the middle 80% of its filled states, over all its element's atoms, and its marks are the means around their 10% and 90% points. Its count includes its share of the bonds, so a formally empty shell has one too.", "Energies are from the Fermi level, and states are counted down to −12 eV, or −17 for Al 3p and B 2p. A shell may have gaps between its marks, so its centre is a mean and needn't be a level. Weight in a distant band can pull a mark far out, and the centre too.", "Densities of states are of both spins, and are converged to about 5%, except beside narrow peaks and in dips. Those at the Fermi level are averaged over about 0.1 eV, so beside a steep edge they take in its tail.", "The rest of the states lies in shells that aren't named, such as most elements' outer s, or in no orbital, as between the atoms. Most metals' empty p shells aren't projected on, so their neighbours' counts and shares take in part of that weight.", "The remaining notes are on the crystal's structure and ground state.", "r²SCAN can give a metal moments that are too large, or that the real one lacks, and can choose the wrong order."], "structure": {"cell": {"a": 9.274, "c": 2.889}, "sites": [["Mn", "4g", 0.177, 0.677, 0], ["Rh", "2c", 0, 0.5, 0.5], ["Rh", "8j", 0.0701, 0.2143, 0.5], ["Al", "2a", 0, 0, 0], ["B", "4g", 0.3733, 0.8733, 0]], "relaxed_in": "r²SCAN", "starting_structure": "a calculated one from the Alexandria database"}, "values": {"filled_shells": {"Mn 3d": {"electrons_per_atom": 5.4, "centre_eV": -2.96, "lower_mark_eV": -4.7, "upper_mark_eV": -1.1}, "Rh 4d": {"electrons_per_atom": 8.3, "centre_eV": -3.04, "lower_mark_eV": -5.8, "upper_mark_eV": -1.0}, "Al 3p": {"electrons_per_atom": 2.2, "centre_eV": -3.78, "lower_mark_eV": -6.8, "upper_mark_eV": -1.0}, "B 2p": {"electrons_per_atom": 2.4, "centre_eV": -4.81, "lower_mark_eV": -6.7, "upper_mark_eV": -1.7}}, "states_at_the_fermi_level_per_eV_per_atom": 0.28, "mean_states_per_eV_per_atom_in_ranges_from_the_fermi_level": {"−1.5 to 0 eV": 0.77, "−0.3 to 0 eV": 0.34, "0 to 0.3 eV": 0.25, "0 to 1.5 eV": 0.32}, "shares_at_the_fermi_level_percent": {"Rh 4d": 57, "Mn 3d": 13, "B 2p": 10, "Al 3p": 7, "the rest": 14}, "states_at_the_fermi_level_per_eV_per_atom_of_its_element": {"Mn 3d": 0.18, "Rh 4d": 0.32, "Al 3p": 0.19, "B 2p": 0.14}}, "ground_state": {"method": "r²SCAN", "program": "our DFT code", "energy_above_hull_meV_per_atom": 0, "magnetic_order": "antiferromagnetic"}, "notes_on_the_results": {"notes": ["Within 1.5 eV of the Fermi level the density of states, per eV and atom and averaged over about 0.1 eV, is highest (1.18) at −0.90 eV. Within 1.5 eV of the Fermi level it is lowest (0.14) at +0.45 eV."]}, "run_times": {"this_property": ["Our DFT code, r²SCAN single point with density of states (40 atoms, 96 k-points, 588-point k-mesh for the density of states, spin-polarised): 6.5 min on 16 vCPUs (Intel Xeon)."]}}